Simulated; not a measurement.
{"formula": "CsRuCl6", "space_group": "R-3m", "property": "refractive index and optical absorption", "method": {"name": "r²SCAN+rVV10 by independent particles, moved to HSE06's gap, without excitons, local fields, phonons or spin–orbit coupling", "program": "dft", "known_error": "We have no test on magnets, and in our tests on 54 other crystals with direct gaps over 1.2 eV, it missed the refractive index measured below the gap by 3% on average."}, "notes": ["In a magnet one shift for all transitions is crude, and those within an ion's own shell, which colour many such crystals, are missing.", "The onsets share the error of HSE06's gap. In our one test on a magnet of a 4d or 5d metal HSE06's gap was about 2 eV wider than the measured one, and in 44 magnetic insulators of 3d metals it missed by 0.7 eV on average.", "The remaining notes are on the crystal's structure and ground state.", "Without a U, the gap in r²SCAN+rVV10 of a compound with moments on an open d shell can be several times too narrow.", "r²SCAN+rVV10 can choose the wrong magnetic order, or give one to a crystal that really has none."], "caution": "The crystal's structure or ground state is in some doubt; see the notes after the results.", "values": {"refractive_index_at_long_wavelengths": 2.28, "electronic_permittivity": 5.2, "refractive_index_at_589_nm": 3.8, "refractive_index_at_589_nm_by_polarisation": {"across c": 3.91, "along c": 3.58}, "birefringence_at_long_wavelengths": 0.034, "birefringence_at_589_nm": 0.329, "abbe_number": null, "onset_of_direct_absorption_at_1_per_μm_eV": 1.84, "onset_above_band_gap_eV": 0.17, "onset_of_direct_absorption_at_10_per_μm_eV": 2.08, "direct_absorption_at_589_nm_per_μm": 17, "efficiency_of_an_ideal_solar_cell_0.5_μm_thick_by_direct_absorption_percent": 23.6}, "structure": {"cell": {"a": 9.479, "c": 8.641}, "sites": [["Cs", "3a", 0, 0, 0], ["Ru", "3b", 0, 0, 0.5], ["Cl", "18h", 0.1145, 0.8855, 0.6543]], "relaxed_in": "r²SCAN+rVV10", "starting_structure": "a calculated one, made by putting other elements into a structure from the Materials Project or the Crystallography Open Database and relaxing it with the learned potential PET-OMat"}, "ground_state": {"method": "r²SCAN+rVV10", "program": "dft", "energy_above_hull_meV_per_atom": 9, "magnetic_order": "antiferromagnetic"}, "notes_on_the_results": {"notes": ["Every transition is moved up by 0.82 eV, which makes the least direct gap 1.68 eV, as in HSE06. That is also its band gap, to within 0.02 eV.", "The transition across r²SCAN+rVV10's least direct gap is forbidden or nearly so: its Kane energy 2|p|²/m is under 0.01 eV. The first transition at that point whose mean Kane energy is 1 eV or more lies 0.65 eV higher.", "The polarisations' onsets lie close together: their spread, from where one reaches 1 per μm to where all do, is 0.06 eV.", "Up to 9 eV, the mean ε₂, smoothed by 0.1 eV, has 5 peaks, of which the lowest in energy and the most prominent are 8.1 at 2.3 eV, 5.6 at 2.9 eV, 3.7 at 4.3 eV and 4.9 at 6.3 eV.", "Light of 589 nm lies above the direct gap, so the index there is the real part of a complex one, which we haven't tested and which can change fast with the wavelength. The mean index doesn't rise from 656 nm to 486, where it is 2.94 and 1.99, so it has no Abbe number.", "Sunlight (AM1.5G) offers 23.6 mA/cm² above the band gap of 1.66 eV, of which a film 500 nm thick on a mirror, with no reflection at its front, absorbs 18.9. With only the radiative loss of a perfect absorber with that gap, a film's efficiency would be 23.6%.", "The remaining notes are on the crystal's structure and ground state.", "The ground state leaves out spin–orbit coupling, which is strong on Ru, and can change or remove the moments, and with them the order and any gap."]}, "run_times": {"this_property": ["HSE06 single point with band energies (16 atoms, 3×3×3 k-mesh, bands at 3 k-points, spin-polarised): 96 s on 16 vCPUs (Intel Xeon).", "r²SCAN+rVV10 single point with independent-particle optics (16 atoms, 80 k-points, 157 bands, k·p interpolation between the k-points, spin-polarised): 37 s on 16 vCPUs (Intel Xeon).", "r²SCAN+rVV10 single point with independent-particle optics (16 atoms, 80 k-points, 1 k-point for the optics, 35 empty bands, spin-polarised): 43 s on 16 vCPUs (Intel Xeon).", "Together these used 47 vCPU-minutes."]}}